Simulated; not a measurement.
{"formula": "AgZn3InS5", "space_group": "P1", "property": "point defect", "of": {"defect": "Ag on Zn's site", "site": ["Zn", "1a", 0.4966, 0.3366, 0.0077]}, "method": {"name": "HSE06 supercell at one k-point, with the atoms held where r²SCAN left them after a search in PBEsol, and corrected for its size", "program": "VASP 6.6.1, with our DFT code for the band gap and the permittivities, and pydefect 0.10.1 for the correction", "known_error": "This sort of defect wasn't checked systematically, but donors' levels deeper than 0.1 eV were 0.3 eV from measured ones on average, and anion vacancies' 0.5 eV; it binds localised holes less deeply than our study in r²SCAN, by up to 2 eV in the widest gaps."}, "notes": ["Where Ag has a partly filled d or f shell, its levels are less sure, since its structures and spins come from semilocal functionals, and a hybrid too can misplace such a shell.", "Only the nearest neighbours are listed, so longer bonds may be left out.", "The remaining notes are on the crystal's structure and ground state.", "r²SCAN puts Cu's and Ag's filled d levels too high, so such a compound's gap is typically 0.6 to 1.1 eV too narrow, and can close."], "caution": "Some of these results are doubtful; see the notes after them.", "values": {"host_band_gap_eV": 2.41, "stable_charges": [0, -1], "further_charges_may_be_stable": true, "transition_levels": [{"charges": "0/-1", "above_valence_band_eV": 0.39, "below_conduction_band_eV": 2.01}]}, "structure": {"cell": {"a": 6.433, "b": 6.788, "c": 10.397, "alpha": 70.84, "beta": 89.95, "gamma": 89.91}, "sites": [["Ag", "1a", 0, 0, 0], ["Ag", "1a", 0.498, 0.5224, 0.6046], ["Zn", "1a", 0.0013, 0.1942, 0.5921], ["Zn", "1a", 0.4951, 0.9396, 0.7926], ["Zn", "1a", 0.4966, 0.3366, 0.0077], ["Zn", "1a", 0.496, 0.1272, 0.4069], ["Zn", "1a", 0.9893, 0.3921, 0.2111], ["Zn", "1a", 0.9945, 0.8012, 0.4052], ["In", "1a", 0.4966, 0.7371, 0.1987], ["In", "1a", 0.9962, 0.603, 0.803], ["S", "1a", 0.3585, 0.8151, 0.3969], ["S", "1a", 0.3602, 0.1768, 0.5982], ["S", "1a", 0.3605, 0.3867, 0.2072], ["S", "1a", 0.3802, 0.6019, 0.8181], ["S", "1a", 0.3932, 0.0177, 0.9891], ["S", "1a", 0.8579, 0.9498, 0.785], ["S", "1a", 0.8591, 0.3456, 0.0143], ["S", "1a", 0.8622, 0.1266, 0.4004], ["S", "1a", 0.8807, 0.7168, 0.2165], ["S", "1a", 0.8926, 0.5239, 0.596]], "relaxed_in": "r²SCAN", "starting_structure": "a calculated one from the Materials Project"}, "ground_state": {"method": "r²SCAN", "program": "our DFT code", "energy_above_hull_meV_per_atom": 15, "magnetic_order": "none"}, "notes_on_the_results": {"notes": ["Charges from +3 to −3 were calculated, in a supercell of 80 atoms whose images lie 12.2 Å apart. There, at one mean-value k-point, away from Γ, VASP relaxed 25 defect structures with PBEsol, and then, with r²SCAN, the best at each charge that the defect held. A relaxation stops, often at its first step in the second functional, once it is predicted to gain under 4 meV more in the first or 8 meV in the second, and that gain is counted. One that runs out of steps may have up to 50 meV left. The size correction (after Kumagai and Oba) uses a static permittivity of 8.7 to 9.1 by axis. Of three sites it is on the one that is lowest at a charge of −1, by 0.17 and 0.21 eV in PBEsol. Its other charges were started only there, and on another site its levels may differ. Of the six sites that Zn has, only three were calculated.", "VASP then ran HSE06 on three of the defect's structures and on the perfect cell, with the atoms held. Those are the states that were stable in r²SCAN or might become so, with any other spin that lay lowest in PBEsol but that neither of the two could hold, and the hybrid hasn't tested any other charge. The valence-band top is the perfect cell's highest level, moved by r²SCAN's step from its k-point to the true top, and the gap of 2.4 eV is HSE06's by our DFT code.", "As the Fermi level rises through the gap, the defect's charge goes from 0 to −1. (0/−1) lies 0.39 eV above the valence-band top and 2.01 eV below the conduction-band bottom. No positive state was found to be stable in the gap (but no starting structure put a second hole into the first one's distortion).", "Counting from the valence-band top, the study from r²SCAN's energies, in the same gap, has (0/−1) at 0.62 eV. That study's energy at a charge of 0 isn't plain r²SCAN's, whose self-interaction tends to spread a carrier. The trapped hole's energy is taken from its orbital, as calculated in the same structure without that carrier.", "At a charge of −1, it has 4 S at 2.51 Å, where Zn had 4 S at 2.31 to 2.38 Å. At a charge of 0, with one unpaired electron and 44% of the atoms' spin on one S and one Ag, it has 4 S at 2.44 to 2.51 Å, where Zn had 4 S at 2.31 to 2.38 Å.", "With self-interaction taken out, the study in r²SCAN traps a hole 0.62 eV from the valence-band top, at a charge of 0. Methods can differ by half an eV or more on such a carrier, even on one structure.", "HSE06 often makes so wide a gap too narrow, by a few tenths of an eV or, in the widest, by over 2 eV, so levels may lie further from one edge or both than is given, and one just inside the true gap may be missed."]}, "run_times": {"this_property": ["Our DFT code, r²SCAN single point (20 atoms, 24 k-points): 15 s on 4 vCPUs (AMD EPYC).", "Our DFT code, HSE06 single point (20 atoms, 24 k-points): 79 s on 32 vCPUs (AMD EPYC).", "Our DFT code, r²SCAN single point with band energies (20 atoms, 54 k-points, bands at 4 k-points): 31 s on 4 vCPUs (AMD EPYC).", "Our DFT code, r²SCAN DFPT Γ-point phonons, permittivity and Born charges with their ground state (20 atoms, 36 k-points, further k-points of its own for the field's response): 11 s on one H100 GPU.", "pydefect, finite-size charge corrections, 38 runs: 2 to 3 s each on 4 vCPUs, summing to 79 s.", "Its runs, timed or not, include those on the perfect crystal, and the semilocal search for the defect's structures."]}}